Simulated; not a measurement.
{"series": "Core levels of the products of the adsorption of Cl2 on monoclinic HfO₂(001)", "what_changes": "how the surface is ended", "about": "These values are gathered from the members' own records, and the series may have further members that aren't given here. A pair of members is compared in the methods that have both. The methods disagree on it if two put it in opposite orders, each by more than any stated margin, and it's otherwise too close to tell if one is within that margin. Signs are counted likewise. A percentage is null where the mean size is within the margin. Agreement between methods doesn't show that they're right.", "quantities": [{"quantity": "Cl 2p3/2 binding energy from the clean face's vacuum level, in eV", "methods_and_checks": ["Plane-wave PAW DFT in VASP 6.6.1, as the difference of total energies with and without a core hole, corrected on a surface for the hole's periodic images. Each functional takes the same structure, which r²SCAN+rVV10 in our DFT code relaxed, mostly from a learned potential's proposal. Each element's binding energies are tied to one measured line, so the functionals' agreement on their size shows little, and it's their changes between members that test them. The runs have a frozen core, and on our test molecules r²SCAN's 2p shifts of Al, Si, P and S were on average 6 to 7% larger than all-electron PySCF's, by up to 0.6 eV, and some metals' were off by as large a share or more. A small shift whose initial- and final-state parts nearly cancel can be off by a larger one. A member with unlike atoms of an element gives the sort that its note names. Unless the quantity names an element, that atom can be of another element from one member to the next, as the one that binds comes first. Outside metals each face has its own zero, its vacuum level, so a change of binding energy between faces includes that of their potentials, and spectra wouldn't show it as it stands. Members can differ in their site and coverage, and their own records have the known errors."], "members": [{"member": "bare monoclinic HfO₂(001)", "note": "2p3/2 of Cl, bonded to Hf of the surface; its sort is unchecked against measurements", "r²SCAN": 204.07, "HSE06": 204.08, "PBEsol": 204.11}, {"member": "aminated monoclinic HfO₂(001), with 3.8 bridging NH₂ and 3.8 bridging OH per nm²", "note": "2p3/2 of Cl, bonded to Hf of the surface; its sort is unchecked against measurements", "r²SCAN": 202.16, "HSE06": 202.16, "PBEsol": 202.25}], "agreement": {"margin": 0.1, "all methods": {"on_each_member's_sign": {"agree": 2, "disagree": 0}, "on_each_pair's_order": {"agree": 1, "disagree": 0}}, "HSE06 against r²SCAN": {"on_each_member's_sign": {"agree": 2, "disagree": 0}, "on_each_pair's_order": {"agree": 1, "disagree": 0}, "mean_difference": 0.005, "mean_absolute_difference_as_percent_of_the_mean_size": 0.0, "mean_absolute_difference_in_changes_between_members_as_percent_of_their_mean_size": 0.5}, "PBEsol against r²SCAN": {"on_each_member's_sign": {"agree": 2, "disagree": 0}, "on_each_pair's_order": {"agree": 1, "disagree": 0}, "mean_difference": 0.065, "mean_absolute_difference_as_percent_of_the_mean_size": 0.0, "mean_absolute_difference_in_changes_between_members_as_percent_of_their_mean_size": 2.6}}}, {"quantity": "shift from free Cl2's Cl bonded to Cl, in eV", "methods_and_checks": ["Plane-wave PAW DFT in VASP 6.6.1, as the difference of total energies with and without a core hole, corrected on a surface for the hole's periodic images. Each functional takes the same structure, which r²SCAN+rVV10 in our DFT code relaxed, mostly from a learned potential's proposal. Each element's binding energies are tied to one measured line, so the functionals' agreement on their size shows little, and it's their changes between members that test them. The runs have a frozen core, and on our test molecules r²SCAN's 2p shifts of Al, Si, P and S were on average 6 to 7% larger than all-electron PySCF's, by up to 0.6 eV, and some metals' were off by as large a share or more. A small shift whose initial- and final-state parts nearly cancel can be off by a larger one. A member with unlike atoms of an element gives the sort that its note names. Unless the quantity names an element, that atom can be of another element from one member to the next, as the one that binds comes first. Outside metals each face has its own zero, its vacuum level, so a change of binding energy between faces includes that of their potentials, and spectra wouldn't show it as it stands. Members can differ in their site and coverage, and their own records have the known errors."], "members": [{"member": "bare monoclinic HfO₂(001)", "note": "2p3/2 of Cl, bonded to Hf of the surface; counted from free Cl2's Cl bonded to Cl; its sort is unchecked against measurements", "r²SCAN": -3.85, "HSE06": -3.82, "PBEsol": -3.8}, {"member": "aminated monoclinic HfO₂(001), with 3.8 bridging NH₂ and 3.8 bridging OH per nm²", "note": "2p3/2 of Cl, bonded to Hf of the surface; counted from free Cl2's Cl bonded to Cl; its sort is unchecked against measurements", "r²SCAN": -5.76, "HSE06": -5.73, "PBEsol": -5.66}], "agreement": {"margin": 0.1, "all methods": {"on_each_member's_sign": {"agree": 2, "disagree": 0}, "on_each_pair's_order": {"agree": 1, "disagree": 0}}, "HSE06 against r²SCAN": {"on_each_member's_sign": {"agree": 2, "disagree": 0}, "on_each_pair's_order": {"agree": 1, "disagree": 0}, "mean_difference": 0.03, "mean_absolute_difference_as_percent_of_the_mean_size": 0.6, "mean_absolute_difference_in_changes_between_members_as_percent_of_their_mean_size": 0.0}, "PBEsol against r²SCAN": {"on_each_member's_sign": {"agree": 2, "disagree": 0}, "on_each_pair's_order": {"agree": 1, "disagree": 0}, "mean_difference": 0.075, "mean_absolute_difference_as_percent_of_the_mean_size": 1.6, "mean_absolute_difference_in_changes_between_members_as_percent_of_their_mean_size": 2.6}}}, {"quantity": "shift from the substrate's own line, of a surface atom that the species has changed, in eV", "methods_and_checks": ["Plane-wave PAW DFT in VASP 6.6.1, as the difference of total energies with and without a core hole, corrected on a surface for the hole's periodic images. Each functional takes the same structure, which r²SCAN+rVV10 in our DFT code relaxed, mostly from a learned potential's proposal. Each element's binding energies are tied to one measured line, so the functionals' agreement on their size shows little, and it's their changes between members that test them. The runs have a frozen core, and on our test molecules r²SCAN's 2p shifts of Al, Si, P and S were on average 6 to 7% larger than all-electron PySCF's, by up to 0.6 eV, and some metals' were off by as large a share or more. A small shift whose initial- and final-state parts nearly cancel can be off by a larger one. A member with unlike atoms of an element gives the sort that its note names. Unless the quantity names an element, that atom can be of another element from one member to the next, as the one that binds comes first. Outside metals each face has its own zero, its vacuum level, so a change of binding energy between faces includes that of their potentials, and spectra wouldn't show it as it stands. Members can differ in their site and coverage, and their own records have the known errors."], "members": [{"member": "bare monoclinic HfO₂(001)", "note": "4f7/2 of surface Hf bonded to 4 O, and to Cl of the species; its sort is unchecked against measurements", "r²SCAN": -0.05, "HSE06": -0.05, "PBEsol": -0.03}, {"member": "aminated monoclinic HfO₂(001), with 3.8 bridging NH₂ and 3.8 bridging OH per nm²", "note": "4f7/2 of surface Hf bonded to 5 O and N, and to Cl of the species; its sort is unchecked against measurements", "r²SCAN": 0.16, "HSE06": 0.18, "PBEsol": 0.13}], "agreement": {"margin": 0.1, "all methods": {"on_each_member's_sign": {"agree": 1, "disagree": 0, "too_close_to_tell": 1}, "on_each_pair's_order": {"agree": 1, "disagree": 0}}, "HSE06 against r²SCAN": {"on_each_member's_sign": {"agree": 1, "disagree": 0, "too_close_to_tell": 1}, "on_each_pair's_order": {"agree": 1, "disagree": 0}, "mean_difference": 0.01, "mean_absolute_difference_as_percent_of_the_mean_size": 9.5, "mean_absolute_difference_in_changes_between_members_as_percent_of_their_mean_size": 9.5}, "PBEsol against r²SCAN": {"on_each_member's_sign": {"agree": 1, "disagree": 0, "too_close_to_tell": 1}, "on_each_pair's_order": {"agree": 1, "disagree": 0}, "mean_difference": -0.005, "mean_absolute_difference_as_percent_of_the_mean_size": 23.8, "mean_absolute_difference_in_changes_between_members_as_percent_of_their_mean_size": 23.8}}}]}